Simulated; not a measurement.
{"title": "Diffusion of Ni through TaB₂, by Ta vacancies", "series": ["Guests in TaB₂, on the Ta site", "Ni in conducting borides, oxides and phosphides, on a metal's site"], "method": "Plane-wave PAW DFT in our DFT code, in a neutral periodic cell of the ideal crystal, of fixed size, at 0 K, with no zero-point energy or spin–orbit coupling. The learned potentials PET-MAD-S 1.6 and PET-OMat-S 1.0 proposed starting structures, and give none of the values. r²SCAN relaxed them with quicker settings: a 2×2×2 k-mesh, a smearing of 0.2 eV, coarser grids, larger cores for a host's late metals, and plane waves that fade out around 390 eV. r²SCAN's energies are single points at those structures, on a 6×6×5 mesh (interpolated from a coarser one) with that cutoff at 510 eV and a search for lower electronic and magnetic states, and are extrapolated from a smearing of 0.1 eV to none. PBEsol, RPBE and optB86b-vdW gave single points on the coarse mesh, with spin only where r²SCAN has moments and with those structures stretched to each one's own lattice, and take r²SCAN's correction for the mesh. HSE06 did likewise at r²SCAN's lattice, for r²SCAN's lowest form and highest saddle alone, though a hybrid on so coarse a mesh is unreliable in a conductor. Tantalum has 13 valence electrons.", "search": "As the barrier was high, each potential led a search of its own. In the one that is kept, the potential found 34 forms and tried 210 paths between them. Over both, r²SCAN made 48 relaxations, screened the saddles that could matter by single points, and made 32 climbing-image elastic bands, from bent starts. No saddle's vibrations were calculated. The search allows one vacancy, within 5.6 Å of the guest, and at most one host atom on a wrong site, so it leaves out clusters of vacancies. This is diffusion through the perfect lattice, while in a real film grain boundaries are often much faster.", "definitions": "The migration barrier is the highest saddle of the lowest path found on which the guest can travel without end, over the defect's lowest form. The pair has to travel as a whole, so the vacancy must also get round the guest, or leave it and come back. A binding energy is positive where the two attract. The activation energies are the highest saddle over the lone guest on its site, with and without the cost of making the vacancy, and hold at low temperature while few guests are paired. But where a vacancy costs less than the binding energy, most guests on these sites are paired in equilibrium, so the one with equilibrium vacancies counts from the pair, and equals the migration barrier. Clusters aren't allowed for. A guest that prefers another sort of site has to pay that difference too. A removed host atom joins its own pure element (body-centred cubic Ta; α-rhombohedral B), so energies for different sites aren't for one equilibrium. A relaxation volume is by how much the defect would swell the crystal at a fixed shape (which the bulk modulus also assumes), and directions are on the conventional cell's three axes.", "known_errors": "Against measurements, the main method's activation energies with equilibrium vacancies, taken at a pure element's chemical potential or midway between the two and not at these records' narrower limits, were 51% off on average (2.25 eV, and at worst 101% too high, for Mo in MoSi₂) for 10 cases in TiC, ZrC, NbC, NiAl, MoSi₂, TiSi₂, CoSi₂ and TiN, and 9 were too high. That misses our mark for the values. The other functionals erred alike. The cell's size and the search's limits explain a part. The rest, which wasn't tested, is probably that real samples are off stoichiometry, and diffuse by clusters of defects or along boundaries. So diffusion in a real film may be many decades faster. The barrier wasn't checked apart from the other terms. In tests, a final mesh 1.6 times as dense moved 9 barriers by 0.01 eV on average (0.4% of their size, and 0.03 eV at most), and 21 vacancies' formation energies by 0.03 eV on average (1.4% of their size, and 0.13 eV at most). Cells of twice the size moved 14 barriers by 0.09 eV on average (3.0% of their size, and 0.39 eV at most), and 12 vacancies' formation energies by 0.07 eV on average (2.3% of their size, and 0.29 eV at most). VASP in our DFT code's place moved 7 barriers by 0.01 eV on average (0.3% of their size, and 0.02 eV at most), and 4 vacancies' formation energies by 0.01 eV on average (0.3% of their size, and 0.02 eV at most). The search can miss a lower path or form. Of 53 routes that a test searched again, twice as hard and with other potentials, 4 ended with a saddle or a resting form over 0.1 eV lower, and 2 with one that much higher, by up to 23% of the barrier. Binding energies are less sure in proportion. The denser mesh moved 7 of them by 0.03 eV on average (9% of their size, and 0.06 eV at most), and the larger cells moved 10 by 0.04 eV (10%, and 0.14 eV at most).", "host": {"name": "TaB₂", "structure": "AlB₂ type", "space_group": "P6/mmm (191)", "r²SCAN lattice constants, Å": [3.09, 3.09, 3.304], "r²SCAN bulk modulus, GPa": 315, "supercell": "192 sites, at least 12.36 Å from their images", "formation energy, eV per atom": {"r²SCAN": -0.68, "PBEsol": -0.71, "RPBE": -0.63, "optB86b-vdW": -0.66}, "r²SCAN mean Bader charges, e": {"Ta": 1.52, "B": -0.76}}, "values": {"migration barrier, eV": {"r²SCAN": 4.91, "PBEsol": 5.09, "RPBE": 4.67, "optB86b-vdW": 4.73, "HSE06": 5.1}, "vacancy's formation energy, eV": {"against pure Ta": {"r²SCAN": 0.17, "PBEsol": 0.76, "RPBE": 0.18, "optB86b-vdW": 0.42}}, "binding energy of the lowest pair, eV": {"r²SCAN": 0.0, "PBEsol": -0.01, "RPBE": -0.01, "optB86b-vdW": -0.01}, "activation energy at a fixed concentration of vacancies, eV": {"r²SCAN": 4.91, "PBEsol": 5.1, "RPBE": 4.68, "optB86b-vdW": 4.74}, "r²SCAN binding energy of a pair 5.35 Å apart, eV": 0.0, "the path's highest hop that moves the guest": {"in which": "an atom of Ta moves 3.03 Å", "its top over the lowest pair, eV": {"r²SCAN": 4.91, "PBEsol": 5.09, "RPBE": 4.67, "optB86b-vdW": 4.73, "HSE06": 5.1}}, "directions": "That barrier is for travel within the (0 0 1) plane or any equivalent. A vacancy that goes further than 5.6 Å from the guest wasn't tried, and might open more directions at that barrier.", "migration barrier in all three dimensions (an upper bound), eV": {"r²SCAN": 7.26, "PBEsol": 7.51, "RPBE": 6.94, "optB86b-vdW": 7.11}, "agreement": "r²SCAN, PBEsol, RPBE and optB86b-vdW put the migration barrier from 4.67 to 5.09 eV, a spread of 9% of r²SCAN's value."}, "rates": {"about": "Each is log₁₀ of a rate in s⁻¹, as ν exp(−E/kT) with that functional's energy. ν is 3.7 THz, the frequency in a sine-shaped well of the limiting hop's r²SCAN height, length and mass. That leaves out the entropy and the number of equivalent hops, which can add two or more decades, and an error of 0.1 eV is 0.75 decades at 400 °C.", "one pair's passages over the highest saddle": {"100 °C": {"r²SCAN": -53.8, "PBEsol": -56.2, "RPBE": -50.5, "optB86b-vdW": -51.3}, "400 °C": {"r²SCAN": -24.2, "PBEsol": -25.6, "RPBE": -22.4, "optB86b-vdW": -22.9}, "800 °C": {"r²SCAN": -10.5, "PBEsol": -11.3, "RPBE": -9.4, "optB86b-vdW": -9.7}}}, "the lowest form, in r²SCAN": {"form": "The guest lies off the sites, 0.7 Å from the nearest. Empty site: Ta (5.4 Å from the guest).", "guest's nearest atoms' distances, Å": {"B": [2.05, 2.05, 2.05, 2.05, 2.06, 2.06]}, "guest's Bader charge, e": 0.26, "guest's Bader volume, Å³": 9.7, "guest's moment, μB": 0.0, "relaxation volume, Å³": -4.9, "atoms around the guest (x y z from it, Å)": "B -1.56 -0.90 0.98; B 1.56 -0.90 0.98; B -1.56 0.91 0.98; B 1.56 0.91 0.98; B 0.00 1.81 0.98; B 0.00 -1.81 0.98; Ta 0.00 0.00 2.68; B -1.51 -0.87 -2.32; B 1.52 -0.87 -2.32; B -1.52 0.89 -2.32; B 0.00 1.76 -2.32; B 1.52 0.89 -2.32; B 0.00 -1.76 -2.32; Ta -3.08 0.01 -0.70; Ta -1.53 -2.67 -0.71; Ta 1.53 -2.67 -0.71; Ta 3.08 0.01 -0.70; Ta -1.54 2.68 -0.71; Ta 1.55 2.68 -0.71"}, "the highest saddle, in r²SCAN": {"on a hop in which": "an atom of Ta moves 3.03 Å", "that atom's nearest atoms' distances, Å": {"B": [2.07, 2.07, 2.34, 2.34, 2.36, 2.36, 2.49, 2.49], "Ni": [2.63]}, "guest's nearest atoms' distances, Å": {"B": [2.04, 2.05, 2.13, 2.13, 2.37, 2.38, 2.58, 2.58], "Ta": [2.53, 2.63]}, "guest's Bader charge, e": 0.05, "guest's Bader volume, Å³": 9.8, "guest's moment, μB": 0.0, "relaxation volume, Å³": 0.7, "atoms around the guest (x y z from it, Å)": "B 0.20 1.13 -1.69; B 0.20 1.13 1.69; B -1.31 0.21 -1.67; B -1.31 0.21 1.67; B 1.70 0.19 -1.65; B 1.70 0.19 1.65; Ta -1.39 2.12 0.00; B -1.23 -1.61 -1.59; B -1.23 -1.61 1.59; Ta 0.40 -2.60 0.00; Ta 1.76 2.06 0.00; B 1.71 -1.61 -1.70; B 1.71 -1.61 1.70; Ta -2.81 -0.70 0.00; B 0.20 -2.46 -2.06; B 0.20 -2.46 2.06; Ta 3.16 -0.75 0.00; B 0.20 2.92 -1.66; B 0.20 2.92 1.66; B -2.87 1.11 -1.65; Ta 0.21 -0.64 -3.42; B -2.87 1.11 1.65"}, "path": {"about": "Energies here are r²SCAN's with the quicker settings, over form A, which is the lowest with the final ones. These hops can be repeated without end, and each round advances the guest by 1.55 Å along [1 1 0] on average.", "forms": {"A": {"energy, eV": 0.0, "form": "The guest lies off the sites, 0.7 Å from the nearest. Empty site: Ta (5.4 Å from the guest)."}, "B": {"energy, eV": 0.13, "form": "The guest lies off the sites, 0.91 Å from the nearest. Empty sites: Ta (0.9 Å from the guest), Ta (2.2 Å from the guest)."}}, "hops": [{"from": "B", "to": "B", "in which": "an atom of Ta moves 3.03 Å", "top, eV": 4.85}, {"from": "B", "to": "B", "in which": "the guest moves 1.28 Å", "top, eV": 0.41}]}, "notes_on_the_results": {"doubts": ["In r²SCAN this ideal crystal would gain by forming vacancies at any chemical potentials, so a real one probably differs from it, and nothing is given for an equilibrium."]}, "run_times": ["r²SCAN relaxation of the perfect supercell, in our DFT code (192 atoms): 106 s on 16 vCPUs (AMD EPYC).", "r²SCAN single points at the full cutoff, on the fine mesh with a search for lower electronic states, and on the coarse mesh, in our DFT code, 3 runs (191 to 192 atoms): 497 to 1,254 s each on 32 vCPUs (AMD EPYC, Intel Xeon).", "single points in PBEsol, RPBE, optB86b-vdW, in our DFT code, 3 runs (191 to 192 atoms): 275 to 828 s each on 8 vCPUs (AMD EPYC, Intel Xeon).", "relaxations of a reference crystal or molecule in each functional, in our DFT code, 8 runs (1 to 36 atoms): 5 to 52 s each on 8 vCPUs (AMD EPYC).", "a search for forms and paths with the learned potential PET-OMat-S 1.0, which only proposes structures (191 atoms): 2,504 s on 8 vCPUs (AMD EPYC).", "a stretch of the search for the lowest path, which is many r²SCAN relaxations and elastic bands, in our DFT code, 4 runs (191 atoms): 2,006 to 5,760 s each on 16 vCPUs (AMD EPYC, Intel Xeon).", "a search for forms and paths with the learned potential PET-MAD-S 1.6, which only proposes structures (191 atoms): 5,551 s on 8 vCPUs (Intel Xeon).", "a stretch of the search for the lowest path, which is many r²SCAN relaxations and elastic bands, in our DFT code (191 atoms): 1,088 s on one H100.", "r²SCAN single points at the full cutoff, on the fine mesh with a search for lower electronic states, and on the coarse mesh, in our DFT code, 4 runs (191 atoms): 40 to 47 s each on one H100.", "single points in PBEsol, RPBE, optB86b-vdW, in our DFT code (191 atoms): 30 s on one H100.", "single points in HSE06, in our DFT code (191 atoms): 90 s on one H100.", "a search for single sites' forms with the learned potential PET-OMat-S 1.0, which only proposes structures, 2 runs (191 to 192 atoms): 137 to 785 s each on 4 vCPUs (AMD EPYC).", "r²SCAN relaxations of one site, in our DFT code, 2 runs (191 to 192 atoms): 107 to 1,693 s each on 8 vCPUs (AMD EPYC, Intel Xeon)."]}